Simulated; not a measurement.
{"formula": "RbNpTeSe", "space_group": "R3m", "property": "altermagnetism and spin splitting", "method": {"name": "r²SCAN+rVV10", "program": "dft", "known_error": "Its classing of a given order agreed with a second analysis for all 137 antiferromagnets in our tests, so it is as sure as the calculated order and structure."}, "notes": ["These values belong to the calculated collinear order, which may well not be the real one, and another order would have others.", "The values leave out spin–orbit coupling.", "The remaining notes are on the crystal's structure and ground state.", "A partly filled 5f shell has several states in r²SCAN, and a calculation can end in one that is up to 0.1 eV per atom above the lowest, with another gap and another ranking of the magnetic orders.", "The moments on neptunium are the spins alone, without the orbital moment, which opposes the spin and is usually as large or larger. The real moments on neptunium, and their order, may be quite different, or they may vanish.", "r²SCAN puts the filled 5f levels of neptunium too high and the empty ones too low, so the real gap may be much wider than r²SCAN's.", "With spin–orbit coupling a gap in r²SCAN+rVV10 is usually too narrow, so it needn't be nearer the real one than the gap without.", "r²SCAN+rVV10 can choose the wrong magnetic order, or give one to a crystal that really has none."], "caution": "The crystal's structure or ground state is in some doubt; see the notes after the results.", "structure": {"cell": {"a": 4.443, "c": 24.89}, "sites": [["Rb", "3a", 0, 0, 0], ["Np", "3a", 0, 0, 0.1782], ["Te", "3a", 0, 0, 0.7706], ["Se", "3a", 0, 0, 0.5726]], "relaxed_in": "r²SCAN+rVV10", "starting_structure": "a calculated one from the Alexandria database"}, "values": {"is_altermagnet": false, "largest_spin_moment_within_a_sphere_μB": 3.78}, "ground_state": {"method": "r²SCAN+rVV10", "program": "dft", "energy_above_hull_meV_per_atom": 28, "magnetic_order": "antiferromagnetic"}, "notes_on_the_results": {"notes": ["In the calculated order, spins are opposed in 1/3 of the Np–Np pairs at 4.44 Å. The real crystal's pattern can be another.", "It isn't an altermagnet, since a translation takes one spin's atoms to the other's, which makes the two spins' bands the same at every k-point. None of the orders that were searched is one.", "The remaining notes are on the crystal's structure and ground state.", "In its magnetic order, a distortion shifts atoms by up to 0.01 Å, which is averaged out in the structure that is given."]}}